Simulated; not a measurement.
{"formula": "Sc2Te3", "space_group": "P-31c", "property": "Seebeck coefficient against doping and temperature", "of": {"carriers": "holes"}, "method": {"name": "Boltzmann equation at a constant relaxation time, on HSE06's bands with spin–orbit coupling, as our own script fitted them to its levels and r²SCAN's", "program": "The DFT code and BoltzTraP2 26.3.1", "known_error": "In our tests on 16 doped crystals with gaps under 1 eV in r²SCAN, it missed 66 measured coefficients by 20 μV/K in the median, and nine in ten by under 70. Our checks add no k-points between the lines that a note describes, so a value can occasionally be off by several times what they show, above all where many bands cross near an edge, as in a supercell."}, "notes": ["The undoped values hang on the gap, and the coefficient above all on the assumption that electrons and holes have the same relaxation time. At 300 K they hold only for a perfect crystal, since a real one's defects can outnumber so few carriers.", "Each mass is that of one parabolic band with as many holes and the same conductivity or Seebeck coefficient. Those are of the holes alone, and count the undoped crystal's own among them.", "The values without an axis are for grains of all orientations side by side.", "While one sign of carrier conducts, the coefficient depends on how the relaxation time changes with energy, and not on its length. The second set of values has scattering in proportion to the density of states, which in doped crystals missed measurements by more, nearly always falling short, and sometimes had the wrong sign.", "The highest power factor is sought among the dopings of 10¹⁷ to 10²¹ per cm³ that give the coefficient the carriers' own sign, and leave the Fermi level within 0.5 eV of the gap.", "Doping only moves the Fermi level in the static crystal's bands, which is crude at 10²¹ per cm³. Phonon drag and polarons are left out, and whether the crystal can be so doped or so heated isn't calculated.", "The remaining notes are on the crystal's structure and ground state.", "The ground state's band edges weren't searched for again with spin–orbit coupling, so its gap with that may be too wide. The ground state's two gaps alone don't show whether spin–orbit coupling has inverted the bands.", "With spin–orbit coupling a gap in r²SCAN+rVV10 is usually too narrow, unless the bands are inverted, so it needn't be nearer the real one than the gap without."], "caution": "The crystal's structure or ground state is in some doubt; see the notes after the results.", "values": {"net_doping_per_cm3": [1e+18, 1e+19, 1e+20, 1e+21], "seebeck_coefficient_microvolt_per_K": {"300 K": [350, 169, 55, null], "600 K": [408, 256, 103, null], "900 K": [238, 278, 143, null]}, "seebeck_coefficient_with_scattering_by_density_of_states_microvolt_per_K": {"300 K": [276, 116, 24, null], "600 K": [367, 190, 51, null], "900 K": [298, 231, 80, null]}, "seebeck_coefficient_by_axis_microvolt_per_K": {"a": {"300 K": [341, 164, 55, null], "600 K": [397, 253, 104, null], "900 K": [210, 272, 145, null]}, "c": {"300 K": [null, 181, 54, null], "600 K": [436, 261, 101, null], "900 K": [314, 293, 138, null]}}, "conductivity_over_relaxation_time_1e18_per_ohm_m_s": {"300 K": [0.12, 1.2, 9.6, null], "600 K": [0.13, 1.1, 9.2, null], "900 K": [0.54, 1.1, 8.7, null]}, "conductivity_over_relaxation_time_by_axis_1e18_per_ohm_m_s": {"a": {"300 K": [0.13, 1.3, 10, null], "600 K": [0.14, 1.1, 9.7, null], "900 K": [0.59, 1.2, 9.2, null]}, "c": {"300 K": [null, 1.0, 8.7, null], "600 K": [0.11, 0.95, 8.3, null], "900 K": [0.43, 1.0, 7.7, null]}}, "undoped_seebeck_coefficient_microvolt_per_K": {"300 K": 547, "600 K": 297, "900 K": 216}, "undoped_seebeck_coefficient_with_scattering_by_density_of_states_microvolt_per_K": {"300 K": 898, "600 K": 452, "900 K": 306}, "undoped_seebeck_coefficient_by_axis_microvolt_per_K": {"a": {"300 K": 474, "600 K": 247, "900 K": 184}, "c": {"300 K": null, "600 K": 445, "900 K": 307}}, "undoped_conductivity_over_relaxation_time_1e18_per_ohm_m_s": {"300 K": 8.6e-05, "600 K": 0.05, "900 K": 0.49}, "undoped_conductivity_over_relaxation_time_by_axis_1e18_per_ohm_m_s": {"a": {"300 K": 0.0001, "600 K": 0.056, "900 K": 0.55}, "c": {"300 K": null, "600 K": 0.038, "900 K": 0.39}}, "undoped_carriers_of_each_sign_per_cm3": {"300 K": 570000000000000.0, "600 K": 3.7e+17, "900 K": 4.1e+18}, "fermi_level_below_the_valence_band_top_eV": {"300 K": [-0.03, 0.05, 0.21, null], "600 K": [-0.12, 0.0, 0.19, null], "900 K": [-0.13, -0.06, 0.17, null]}, "conductivity_mass_in_electron_masses": {"300 K": [0.23, 0.24, 0.29, null], "600 K": [0.26, 0.26, 0.3, null], "900 K": [0.29, 0.29, 0.32, null]}, "seebeck_mass_in_electron_masses": {"300 K": [0.33, 0.34, 0.4, null], "600 K": [0.35, 0.36, 0.4, null], "900 K": [0.38, 0.38, 0.41, null]}, "highest_power_factor_over_relaxation_time_1e10_W_per_m_K2_s": {"300 K": 3.5, "600 K": 9.9, "900 K": 18}, "doping_at_that_power_factor_per_cm3": {"300 K": 2e+19, "600 K": 7e+19, "900 K": 1e+20}, "seebeck_coefficient_at_that_power_factor_microvolt_per_K": {"300 K": 137, "600 K": 125, "900 K": 136}, "gap_of_these_bands_eV": 0.54}, "structure": {"cell": {"a": 7.139, "c": 13.571}, "sites": [["Sc", "2b", 0, 0, 0], ["Sc", "2c", "1/3", "2/3", 0.25], ["Sc", "4f", "1/3", "2/3", 0.5077], ["Te", "12i", 0.0058, 0.3346, 0.1251]], "relaxed_in": "r²SCAN+rVV10", "starting_structure": "a calculated one from the Open Quantum Materials Database"}, "ground_state": {"method": "r²SCAN+rVV10", "program": "dft", "energy_above_hull_meV_per_atom": 0, "magnetic_order": "none"}, "notes_on_the_results": {"notes": ["The bands are r²SCAN's, corrected by a fit to HSE06's own levels at 34 k-points. Near the edges the fit misses a point that is left out of it by about 5 meV, on average.", "The bands have a gap of 0.54 eV, against a gap of 0.18 eV in r²SCAN with spin–orbit coupling.", "The sums count the calculated bands' states within 1.2 eV of the band edges, with BoltzTraP2's limit on the Fermi function's argument (fd._FD_XMAX) set to 60. For the second set, our script finds the mean squared velocity at each energy in bins of 0.005 meV, on up to eight randomly shifted k-meshes.", "BoltzTraP2 interpolated the bands from 1,162 k-points that symmetry leaves distinct, and misses further points near the edges by about 1 meV. The crystal's lattice planes lie up to 13.6 Å apart, so each k-point near a band edge was put on a line of 16 across the zone, at right angles to those planes. As a check, the sums were repeated with lines of half as many, and with a Fourier series that is smoother from one line to the next, each time with other random shifts. That changes the given tables of Seebeck coefficients and conductivities by 5% or less, with a coefficient's size taken as at least 86 μV/K and at most 500. Any that it changes by over 5%, or doesn't give, is null, as is an axis's coefficient wherever its conductivity is. So is any mass or power factor that rests on one, or itself changes by over 10%, or whose best doping isn't settled.", "The undoped crystal's own electrons and holes change the coefficient by 10 μV/K or more up to 10¹⁸ per cm³ at 600 K and up to 10¹⁹ at 900 K, and the second set's often at heavier doping and lower temperature too. Those values hang on the gap, and on giving electrons and holes the same relaxation time.", "A Seebeck coefficient is also null where the Fermi level would lie over 0.5 eV beyond the gap, which wasn't calculated.", "The remaining notes are on the crystal's structure and ground state.", "In r²SCAN+rVV10, a gap as narrow as this crystal's is often half the real one, or less."]}, "run_times": {"this_property": ["r²SCAN single point, 2 runs (20 atoms): 21 s (32 k-points) and 22 s (75 k-points) on 4 vCPUs (AMD EPYC).", "r²SCAN single point with band energies, 3 runs (20 atoms, 48 k-points): from 12 s (bands at 21 k-points) to 16 s (bands at 36 k-points) on 16 vCPUs (AMD EPYC), summing to 42 s.", "r²SCAN+SOC single point with band energies, 9 runs (20 atoms, 48 k-points): from 21 s (bands at 4 k-points) to 2.1 min (bands at 44 k-points) on 16 vCPUs (Intel Xeon), summing to 12 min.", "Gaussian-process model of a hybrid's correction to the bands, 3 runs: 1 to 2 s each on 4 vCPUs (AMD EPYC), summing to 4 s.", "HSE06+SOC single point with band energies, 5 runs (20 atoms, 12 k-points, bands at 6 k-points, light settings): 7.2 to 18 min each on 8 vCPUs, summing to 56 min.", "r²SCAN+SOC single point with band energies, 18 runs (20 atoms, 48 k-points): from 77 s to 6.6 min (both of those: bands at 53 k-points) on 16 vCPUs (Intel Xeon), summing to 46 min.", "BoltzTraP2, band interpolation and Boltzmann transport, 3 runs (20 atoms, 15 bands): from 17 s (586 irreducible k-points) to 25 s (1,162 irreducible k-points) on 4 vCPUs (AMD EPYC), summing to 64 s.", "Together these used 23 vCPU-hours."]}}